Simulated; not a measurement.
{"step": "Ti(N(CH3)2)Cl2* → TiCl2* + N(CH3)2*", "face": "C54-TiSi₂(111)", "about": "Part of a network of reactions for the thermal atomic layer deposition of TiSi2 on itself. The slab was cut from the crystal at rev-vdW-DF2's lattice (a = 4.805, b = 8.267, c = 8.541 Å), and is 6.9 Å thick, with its lowest 42% of atoms held and Si outermost. In rev-vdW-DF2 it had the lowest surface energy of 26 endings of 9 low-index faces that aren't polar, each in its smallest cell, at chemical potentials midway between those of the film's equilibria with its two neighbouring solids. In rev-vdW-DF2's tests of this slab with Cl, CO and an adatom, a finer k-mesh than the energies' moved an energy of adsorption by up to 0.01 eV (1.1%), a wider cell (where the site was the same) by 0.006 eV (0.5%), and more held layers by 0.04 eV (3.5%), where the percentages are of those energies' mean size. The film is taken to be this form of the crystal, though it may grow in another, or be amorphous.", "method": "Plane-wave PAW DFT in our DFT code. rev-vdW-DF2 made the structures and vibrations, from starts that learned potentials proposed, and r²SCAN+rVV10, optB88-vdW and RPBE are single points on those structures. optB88-vdW is close kin to rev-vdW-DF2, so their agreement shows little, and RPBE has no dispersion, so it binds large fragments too weakly. A star marks what is adsorbed. Each fragment is alone in its cell on a clean face, where a film that grows is crowded and rough. Energies are electronic, with no zero-point energy unless they say so. The slab is Ti24Si48, with its lowest 30 atoms held, in a cell of 1.36 nm² by 25 Å, with a dipole correction. Its k-mesh is 2×2 shifted for structures and 3×3 for energies, which are extrapolated from a Gaussian smearing of 0.2 eV. Each energy had a search for lower electronic states. rev-vdW-DF2's also tested for a magnet, and the other methods have spin only where it found one. Wavenumbers are with the slab held still, so by the reduced mass the stretch of a bond to one of its atoms is too low, by up to about half where that atom is much the lighter. Reactants and products are each at their lowest found, and apart, from runs that aren't among those timed here. Atoms count as bonded within 1.22 times the sum of their covalent radii plus 0.1 Å, and hollows of different stacking aren't told apart.", "search": "The learned potential PET-MAD began 18 scans and 40 guesses with the bonds half made, and refined the lowest, which it also tried at 24 other places. Another learned potential climbed from 32 copies of the lowest tops. DFT tried 3 of the lowest paths, and a lower one may exist. Moves between sites and conformers are taken to be faster than the step. One calculator jumped between all these structures, which is the likely cause of any warning on its trajectory's energy.", "known_errors": ["Against 15 barriers of small molecules on Ru, Rh, Ir and NiAl, derived from measurements (three are those of functionals that match molecular beams, one of them RPBE), the mean absolute error was 0.41 eV (46% of the mean size) in rev-vdW-DF2, 0.50 (55%) in r²SCAN+rVV10, 0.35 (39%) in optB88-vdW and 0.16 (18%) in RPBE. On average rev-vdW-DF2 put the 7 from the gas 0.56 eV (77%) too low, the 5 splittings on the surface 0.29 eV (31%) too low and the 3 recombinations 0.28 eV (22%) too high. In rev-vdW-DF2, 29 differences between them of over 0.2 eV (0.87 on average) were 58% off, and 86% had the right sign. So rev-vdW-DF2 missed our pass mark (0.2 eV and 25%, with differences under 50% off and 85% right in sign). RPBE met it. Trends between faces are barely tested. No measured case had a halogen, a precursor or a large ligand, or was on Mo or a silicide.", "In all 26 whole reactions that were checked against tabulated enthalpies (of metal halides, carbonyls and RuO₄), all four methods put the way from the gaseous precursor to the film too far uphill, by a mean 1.6 to 1.9 eV a molecule (47% to 57% of the mean size). Their spread doesn't show this error, and how it's shared among the steps is unknown.", "A random 162 steps were searched again on PET-MAD alone, about three times as hard and from another seed. In rev-vdW-DF2 its top was over 0.1 eV lower (about 14% of a typical barrier) in 24, and that much higher in 11. Only 10 of the lower ones were converged saddles that lead to the products, and those were at most 0.5 eV lower.", "As a test of the program alone, VASP made r²SCAN+rVV10 single points on the same structures for 1099 steps of smaller fragments without spin. Its barriers differed from our DFT code's by a mean 0.004 eV (0.6% of their mean size), and by at most 0.03."], "outcome": "The top is a saddle that was converged on DFT's forces, with a negative curvature along its mode. DFT relaxations from its two sides gave the structures before and after it. Those could stop at 0.05 eV/Å, so either may be a shelf and no true minimum.", "top_above_the_reactants_eV": {"r²SCAN+rVV10": 0.4, "optB88-vdW": 0.4, "RPBE": 0.46}, "reaction_energy_eV": {"rev-vdW-DF2": 0.09, "r²SCAN+rVV10": 0.11, "optB88-vdW": 0.2, "RPBE": 0.27, "range": "0.18 eV, 107% of their mean size (0.11 eV without RPBE)", "signs": "agree"}, "rates": {"about": "By transition-state theory, at kT/h over the highest in free energy of the top and the two sides, with no tunnelling, diffusion or count of equivalent paths. Where two fragments meet, a constant is per site, and is to be multiplied by both coverages. The adsorbate's atoms vibrate harmonically on a rigid slab, with imaginary modes and those under 50 cm⁻¹ raised to that, which understates the entropy of what is loosely bound.", "°C": [200, 300, 400], "forward": {"rev-vdW-DF2_zero_point_change_to_the_top_eV": -0.02, "rev-vdW-DF2_prefactor_over_the_top_at_300_°C_per_s": "1.8e+12", "log10_rate_constant_per_s": {"rev-vdW-DF2": [8.7, 9.3, 9.8], "r²SCAN+rVV10": [8.1, 8.8, 9.4], "optB88-vdW": [8.2, 8.9, 9.4], "RPBE": [7.5, 8.4, 9.0], "range": [1.2, 0.9, 0.8], "range_without_RPBE": [0.6, 0.5, 0.4]}}, "backward": {"rev-vdW-DF2_zero_point_change_to_the_top_eV": 0.0, "rev-vdW-DF2_prefactor_over_the_top_at_300_°C_per_s": "2.0e+12", "log10_rate_constant_per_s": {"rev-vdW-DF2": [9.6, 10.1, 10.4], "r²SCAN+rVV10": [9.2, 9.7, 10.1], "optB88-vdW": [10.3, 10.6, 10.9], "RPBE": [10.4, 10.7, 11.0], "range": [1.2, 1.0, 0.9], "range_without_RPBE": [1.1, 0.9, 0.8]}}}, "in_rev-vdW-DF2": {"apart": {"Ti(N(CH3)2)Cl2*": "Ti to 2 Si and 1 Ti; N to 1 Si", "TiCl2*": "Ti to 4 Si and 2 Ti; Cl to 1 Ti", "N(CH3)2*": "N to 1 Si and 1 Ti"}, "along_the_path": {"before": {"eV_against_the_top_on_the_structures_mesh": -0.01, "parting_Ti1–N6_Å": 2.46, "bonded": "Ti to 4 Si and 2 Ti; N to 1 Si; Cl to 1 Ti"}, "top": {"eV_against_the_top_on_the_structures_mesh": 0.0, "parting_Ti1–N6_Å": 2.78, "bonded": "Ti to 4 Si and 2 Ti; N to 1 Si; Cl to 1 Ti"}, "after": {"eV_against_the_top_on_the_structures_mesh": -0.06, "parting_Ti1–N6_Å": 3.56, "bonded": "Ti to 4 Si and 2 Ti; N to 1 Si; Cl to 1 Ti"}}, "at_the_top": {"bonds_to_the_slab_Å": {"Ti1–Si(s)": [2.63, 2.79, 2.94, 3.02], "Ti1–Ti(s)": [2.81, 3.31], "N6–Si(s)": [1.77], "Cl11–Ti(s)": [2.65]}, "own_bonds_Å": {"C2–N6": 1.46, "N6–C7": 1.47, "Ti1–Cl11": 2.39, "Ti1–Cl12": 2.26}, "bader_charge_e": -0.52, "bader_charges_e": {"Ti1": 1.38, "C2": 0.33, "N6": -1.4, "C7": 0.32, "Cl11": -0.64, "Cl12": -0.6}, "work_function_eV": {"clean": 4.68, "with_it": 4.62}, "d_band_centre_of_the_bonded_atoms_when_clean_eV": 1.08, "largest_move_of_a_slab_atom_Å": 0.61, "wavenumbers_cm-1": "27i 51 74 80 93 123 133 141 159 165 217 235 274 279 287 341 383 523 921 1029 1068 1116 1133 1228 1386 1410 1415 1430 1431 1450 2894 2897 2959 2968 3004 3026", "structure_Å": "Ti1 0.00 0.00 0.89; C2 -2.84 1.37 2.92; H3 -2.47 0.87 3.83; H4 -3.46 2.24 3.23; H5 -3.48 0.68 2.37; N6 -1.73 1.82 2.09; C7 -0.91 2.82 2.78; H8 -0.06 3.12 2.15; H9 -1.51 3.73 3.00; H10 -0.52 2.41 3.72; Cl11 -1.84 -1.35 1.60; Cl12 1.34 0.26 2.69; Ti(s) 0.19 -0.14 -1.91; Ti(s) -2.72 -0.75 -0.84; Si(s) 1.90 1.44 -0.56; Si(s) -0.79 -2.35 -0.83; Si(s) -1.81 1.82 0.32; Si(s) 1.44 -2.44 0.08"}}, "run_times": ["a search for a fragment's poses with the learned potential PET-MAD (84 atoms): 584 s on 16 vCPUs (AMD EPYC).", "a search for a step's saddles with the learned potential PET-MAD (84 atoms): 1,381 s on 16 vCPUs (AMD EPYC).", "rev-vdW-DF2 search for a saddle and its ends in our DFT code, with the learned potential PET-MAD choosing the steps (84 atoms): 670 s on 16 vCPUs (AMD EPYC).", "rev-vdW-DF2 relaxation of a slab in our DFT code (72 atoms): 25 s on 16 vCPUs (AMD EPYC).", "rev-vdW-DF2 single point on a slab in our DFT code, with a search for lower electronic states, 3 runs (72 to 84 atoms): 14 to 355 s each on 16 vCPUs (AMD EPYC).", "r²SCAN+rVV10 single point on a slab in our DFT code, with a search for lower electronic states, 2 runs (72 to 84 atoms): 85 to 218 s each on 16 vCPUs (AMD EPYC).", "optB88-vdW single point on a slab in our DFT code, with a search for lower electronic states, 2 runs (72 to 84 atoms): 27 to 66 s each on 16 vCPUs (AMD EPYC).", "RPBE single point on a slab in our DFT code, with a search for lower electronic states, 2 runs (72 to 84 atoms): 19 to 46 s each on 16 vCPUs (AMD EPYC).", "searches for saddles and their ends with a learned potential, and not DFT (84 atoms): 47 s on one shared H100.", "rev-vdW-DF2 force constants of an adsorbate by finite differences in our DFT code, 2 runs (84 atoms): 689 to 754 s each on 16 vCPUs (AMD EPYC)."]}